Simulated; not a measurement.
{"formula": "Nb2O5", "space_group": "P1", "property": "point defect", "of": {"defect": "S on O's site", "site": ["O", "1a", 0.6228, 0.4037, 0.85]}, "method": {"name": "r²SCAN supercell at one k-point, searched from several starting structures in PBEsol, relaxed in VASP, given its energies by single points in our DFT code, corrected for its size, and set against HSE06's band edges", "program": "VASP 6.6.1 for the supercells' structures, with our DFT code for their energies, our DFT code for the band edges and the permittivity, and pydefect 0.10.1 for the correction", "known_error": "This sort of defect wasn't checked systematically, but donors' levels deeper than 0.1 eV were 0.4 eV from measured ones on average, and anion vacancies' 0.6 eV; formation energies were 0.5 eV off for Schottky and Frenkel pairs, nearly all in halides, and a like calculation of neutral oxygen vacancies was 0.8 eV off. All those tests but the oxygen vacancies' had VASP's energies for the supercells, and not our DFT code's. The cells weren't relaxed again in our DFT code, which would usually change the energies only slightly."}, "notes": ["Charges from +4 to −2 were calculated, in a supercell of 168 atoms whose images lie 11.4 Å apart. There, at one mean-value k-point, away from Γ, VASP relaxed 24 defect structures with PBEsol, and then, with r²SCAN, the best at each charge that the defect held. A relaxation stops, often at its first step in the second functional, once it is predicted to gain under 4 meV more in the first or 8 meV in the second, and that gain is counted. One that runs out of steps may have up to 50 meV left. The size correction (after Kumagai and Oba) uses a static permittivity of 25 to 42 by axis. Of three sites it is on the one that is lowest at a charge of 0, by 0.43 and 1.46 eV in PBEsol. Its other charges were started only there, and on another site its levels may differ. Of the 40 sites that O has, only three were calculated.", "The remaining notes are on the crystal's structure and ground state.", "The gap in r²SCAN is typically 20 to 30% too narrow, by our tests."], "caution": "Some of these results are doubtful; see the notes after them.", "structure": {"cell": {"a": 3.809, "b": 14.487, "c": 15.202, "alpha": 104.89, "beta": 97.24, "gamma": 97.51}, "sites": [["Nb", "1a", 0, 0, 0], ["Nb", "1a", 0.008, 0.8072, 0.262], ["Nb", "1a", 0.0754, 0.6235, 0.5349], ["Nb", "1a", 0.1689, 0.0757, 0.2613], ["Nb", "1a", 0.2097, 0.8895, 0.5351], ["Nb", "1a", 0.3432, 0.1587, 0.5313], ["Nb", "1a", 0.423, 0.1159, 0.7341], ["Nb", "1a", 0.5553, 0.3851, 0.7303], ["Nb", "1a", 0.6019, 0.1988, 0.0042], ["Nb", "1a", 0.688, 0.651, 0.7304], ["Nb", "1a", 0.7101, 0.4674, 0.0036], ["Nb", "1a", 0.768, 0.2745, 0.2655], ["Nb", "1a", 0.8255, 0.9214, 0.733], ["Nb", "1a", 0.8357, 0.7285, -0.0005], ["Nb", "1a", 0.928, 0.5461, 0.266], ["Nb", "1a", 0.9405, 0.3532, 0.5325], ["O", "1a", 0.0117, 0.481, 0.5476], ["O", "1a", 0.0267, 0.3696, 0.6881], ["O", "1a", 0.0755, 0.1592, 0.9925], ["O", "1a", 0.0913, 0.0523, 0.1314], ["O", "1a", 0.1092, 0.9524, 0.2643], ["O", "1a", 0.1387, 0.871, 0.4155], ["O", "1a", 0.1511, 0.7612, 0.5462], ["O", "1a", 0.1703, 0.6519, 0.6942], ["O", "1a", 0.2131, 0.4517, 0.9858], ["O", "1a", 0.2555, 0.2392, 0.2746], ["O", "1a", 0.2619, 0.1178, 0.4089], ["O", "1a", 0.3082, 0.0476, 0.5731], ["O", "1a", 0.3274, 0.9517, 0.7067], ["O", "1a", 0.3563, 0.7397, 0.9881], ["O", "1a", 0.4061, 0.5345, 0.2771], ["O", "1a", 0.4386, 0.3228, 0.5587], ["O", "1a", 0.4579, 0.227, 0.6925], ["O", "1a", 0.5049, 0.1567, 0.8565], ["O", "1a", 0.5127, 0.0353, 0.9908], ["O", "1a", 0.5456, 0.8228, 0.2799], ["O", "1a", 0.5936, 0.6226, 0.571], ["O", "1a", 0.614, 0.5133, 0.7192], ["O", "1a", 0.6228, 0.4037, 0.85], ["O", "1a", 0.6622, 0.3221, 1.0011], ["O", "1a", 0.677, 0.2222, 0.134], ["O", "1a", 0.6936, 0.1153, 0.273], ["O", "1a", 0.7388, 0.905, 0.5773], ["O", "1a", 0.7534, 0.7935, 0.7177], ["O", "1a", 0.7692, 0.695, 0.8523], ["O", "1a", 0.7851, 0.5934, 0.9846], ["O", "1a", 0.8139, 0.5069, 0.1333], ["O", "1a", 0.8325, 0.3995, 0.2702], ["O", "1a", 0.8555, 0.3051, 0.4093], ["O", "1a", 0.869, 0.1975, 0.5442], ["O", "1a", 0.8972, 0.0771, 0.7213], ["O", "1a", 0.9118, 0.9694, 0.8561], ["O", "1a", 0.9329, 0.8749, 0.9952], ["O", "1a", 0.9397, 0.7677, 0.1322], ["O", "1a", 0.9814, 0.6812, 0.2809], ["O", "1a", 0.9927, 0.5796, 0.4129]], "relaxed_in": "r²SCAN", "starting_structure": "a calculated one from the Materials Project"}, "values": {"host_band_gap_eV": 3.05, "stable_charges": [4, 2, 0], "further_charges_may_be_stable": true, "transition_levels": [{"charges": "+4/+2", "above_valence_band_eV": null, "below_conduction_band_eV": null}, {"charges": "+2/0", "above_valence_band_eV": 2.04, "below_conduction_band_eV": 1.01}], "formation_energy_with_fermi_level_at_valence_band_top_eV": {"+4": null, "+3": -4.08, "+2": -2.9, "0": 1.18}, "formation_energy_with_fermi_level_in_mid_gap_eV": null, "growth_for_these_energies": {"favours_the_defect": "most", "chemical_potentials_from_elements_at_0_K_eV": {"S": -0.15, "O": -2.7}, "in_equilibrium_with": ["solid NbS₃ from the Materials Project", "solid NbS₂ from the Materials Project"]}}, "ground_state": {"method": "r²SCAN", "program": "our DFT code", "energy_above_hull_meV_per_atom": 0, "magnetic_order": "none"}, "notes_on_the_results": {"notes": ["Aligned by the mean electrostatic potential, HSE06's valence-band top lies 0.64 eV below r²SCAN's, and its conduction-band bottom 0.26 eV above r²SCAN's, whose gap is 2.15 eV with the supercell's settings. Unless it is said below, a deep level stays put while those edges move, so its depth changes by that edge's shift.", "The formation energies and levels are from single points in our DFT code with r²SCAN, at the same k-point, on the structures that VASP relaxed: the perfect cell's and the defect's at charges of +4, +3, +2 and 0, and also as the trapped hole distorts it. The elements' energies are our DFT code's too, as the chemical potentials are. The structures, the spins and the orbitals that decide which states count are VASP's. So are r²SCAN's own gap and band edges above.", "The level (+2/0) takes more than one electron at once (negative U), and there the charge +1 lies 0.98 eV higher with its hole self-trapped (and its self-interaction taken out).", "At a charge of 0, it has 2 Nb at 2.13 to 2.56 Å, where O had 2 Nb at 1.75 to 2.24 Å, and lies 0.5 Å off the site. At a charge of +2, it has 1 O at 1.65 Å, where O had 1 Nb at 1.75 Å (of which 1 Nb is now 2.43 Å away), and lies 1.3 Å off the site. At a charge of +4, it has 2 O at 1.62 Å, where O had 1 Nb at 1.75 Å (of which 1 Nb is now 2.87 Å away), and lies 1.6 Å off the site.", "These further numbers aren't settled. The distortion that traps the hole costs 1.10 eV, so that its light would peak at 0.89 eV.", "With the Fermi level at the valence-band top, the formation energy is 0.12 eV at a charge of +1. By these runs that charge is never stable.", "O₂ is taken as no richer than at 1000 K and 1 bar, and all else is at 0 K. With the Fermi level near enough to the valence-band top its energy is below zero, so it would form until it had pushed the Fermi level back.", "No charge more positive than +4 was calculated, though it may reach one, so a level may be missing, and the formation energy too high. An electron that might trap itself beside it wasn't sought. Only the nearest neighbours are listed, so longer bonds may be left out. In such a compound of Nb, HSE06's gap may be too wide as well as too narrow, and the levels' depths err with it. The edges' error also passes into the formation energies of charged states, and of those with a shallow or localised carrier.", "Another form of this crystal is 4 meV per atom lower, so this one may be unstable to a distortion that this supercell can't hold.", "With two or more holes, this defect may have a lower structure than the search found, since the atoms around it can then bond or move in more ways than were tried. So the values that this is likeliest to change aren't given, and the others are for the structures that were found."]}, "run_times": {"this_property": ["Our DFT code, r²SCAN single point, 2 runs (56 atoms): 33 s (16 k-points) and 87 s (56 k-points) on 16 vCPUs (Intel Xeon).", "Our DFT code, HSE06 single point with band energies (56 atoms, 10 k-points, bands at 3 k-points): 11 min on 32 vCPUs (Intel Xeon).", "Our DFT code, r²SCAN single point with band energies (56 atoms, 24 k-points, bands at 4 k-points): 13 s on 16 vCPUs (AMD EPYC).", "Our DFT code, r²SCAN DFPT Γ-point phonons, permittivity and Born charges with their ground state (56 atoms, 24 k-points, further k-points of its own for the field's response): 20 min on 16 vCPUs (AMD EPYC).", "pydefect, finite-size charge corrections, 27 runs: 2 to 20 s each on 4 vCPUs, summing to 2.0 min.", "Our DFT code, r²SCAN single point, 6 runs (168 atoms, 1 k-point): from 2.0 min to 8.7 min (spin-polarised, charged cell) on 4 vCPUs (Intel Xeon), summing to 31 min.", "Our DFT code, r²SCAN single point with band energies (56 atoms, 24 k-points, bands at 13 k-points): 4.7 min on 4 vCPUs (Intel Xeon).", "Its runs, timed or not, include those on the perfect crystal, and any on an element, but not those behind its hull of competing phases."]}}